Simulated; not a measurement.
{"series": "Pairs of Ga on a site of Sb with a defect on a site of Sb in zinc-blende GaSb, at the charge -1", "what_changes": "the partner", "about": "These values are gathered from the members' own records, and the series may have further members that aren't given here. A pair of members is compared in the methods that have both. The methods disagree on it if two put it in opposite orders, each by more than any stated margin, and it's otherwise too close to tell if one is within that margin. Signs are counted likewise. A percentage is null where the mean size is within the margin. Agreement between methods doesn't show that they're right.", "quantities": [{"quantity": "the relaxation volume with the Fermi level tied to the valence band's edge, in Å³", "methods_and_checks": ["Plane-wave PAW DFT, from supercells' stresses, with each method on its own lattice. Against measurements, and as a share of their mean size, HSE06 missed the volumes of 12 dopants in Si, Ge, GaAs and diamond by 20% on average, the pressure shifts of 16 levels in Si, Ge, GaAs and InP by 19%, and the traceless dipoles of 6 defects in Si and diamond by 26%, with every clear sign right. Most of those levels' shifts are largely the band's own. No other host was checked, and so no oxide or nitride."], "members": [{"member": "Te on a site of Sb", "HSE06": -3.8, "DD-r²SCAN": -5.2, "r²SCAN": -5.6}, {"member": "a vacancy of Sb", "HSE06": -21.5, "DD-r²SCAN": -23.8, "r²SCAN": -24.7}], "agreement": {"margin": 0.7, "all methods": {"on_each_member's_sign": {"agree": 2, "disagree": 0}, "on_each_pair's_order": {"agree": 1, "disagree": 0}}, "DD-r²SCAN against HSE06": {"on_each_member's_sign": {"agree": 2, "disagree": 0}, "on_each_pair's_order": {"agree": 1, "disagree": 0}, "mean_difference": -1.85, "mean_absolute_difference_as_percent_of_the_mean_size": 14.6, "mean_absolute_difference_in_changes_between_members_as_percent_of_their_mean_size": 5.1}, "r²SCAN against HSE06": {"on_each_member's_sign": {"agree": 2, "disagree": 0}, "on_each_pair's_order": {"agree": 1, "disagree": 0}, "mean_difference": -2.5, "mean_absolute_difference_as_percent_of_the_mean_size": 19.8, "mean_absolute_difference_in_changes_between_members_as_percent_of_their_mean_size": 7.9}}}]}